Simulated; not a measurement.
{"formula": "NaNiCo2F8", "space_group": "Cmmm", "property": "band gap", "method": {"name": "HSE06, without phonons or spin–orbit coupling", "program": "dft", "known_error": "In our tests on 44 magnetic insulators of 3d metals, HSE06 missed the measured gap, mostly an edge of absorption, by 0.7 eV on average, and was usually too wide."}, "notes": ["The least direct gap is taken within one spin.", "HSE06's band edges were sought on its k-mesh, at points where the ground state's bands lie at or near their edges, and where its own levels pointed to a narrower gap. So a place that symmetry doesn't fix is usually taken from those bands, and is only rough.", "HSE06 can hold up moments and open a false gap in a compound that is really a metal, as many with one d electron or a mixed valence are.", "Coordinates of k are in the reciprocal axes of the conventional cell.", "The remaining notes are on the crystal's structure and ground state.", "r²SCAN+U can choose the wrong magnetic order, or give one to a crystal that really has none."], "values": {"band_gap_eV": 0.53, "gap_type": "indirect, but nearly direct", "valence_top_at": "zone-boundary point k = (0, 1, 0)", "conduction_bottom_at": "near k = (0.62, 0, 0.5)", "least_direct_gap_eV": 0.55, "least_direct_gap_at": "zone-boundary point k = (0, 1, 0)", "sizes_of_the_largest_moments_within_atomic_spheres_μB": {"Co": 2.94, "Ni": 1.75, "F": 0.13}}, "structure": {"cell": {"a": 6.574, "b": 6.752, "c": 6.318}, "sites": [["Na", "2a", 0, 0, 0], ["Ni", "2d", 0, 0, 0.5], ["Co", "4l", 0, 0.5, 0.251], ["F", "4i", 0, 0.3224, 0], ["F", "4j", 0, 0.3045, 0.5], ["F", "8o", 0.2098, 0, 0.2728]], "relaxed_in": "r²SCAN+U (U = 2.4 eV on Ni and 2.3 eV on Co)", "starting_structure": "a calculated one from the Alexandria database"}, "ground_state": {"method": "r²SCAN+U", "program": "dft", "energy_above_hull_meV_per_atom": 28, "band_gap_eV": 0.08, "magnetic_order": "ferrimagnetic"}, "notes_on_the_results": {"notes": ["Both edges belong to the minority spin."]}, "run_times": {"this_property": ["HSE06 single point with band energies, 3 runs (12 atoms, 64 k-points, spin-polarised): from 35 s to 50 s (both of those: bands at 6 k-points) on 16 vCPUs (Intel Xeon), summing to 2.2 min.", "PBEsol+U single point, 2 runs (12 atoms, 3×3×3 k-mesh, spin-polarised): 8 to 10 s each on 4 vCPUs (Intel Xeon).", "PBEsol+U search for the lowest filling of the orbitals (12 atoms, 3×3×3 k-mesh, spin-polarised, light settings): 46 s on 4 vCPUs (Intel Xeon).", "Together these used 40 vCPU-minutes."]}}